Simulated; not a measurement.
{"formula": "BaCa2LaIr", "space_group": "P4/mmm", "property": "relaxed structure and formation energy", "method": {"name": "r²SCAN", "program": "our DFT code", "known_error": "On alloys and other crystals with few anions or none in our tests, it missed measured formation enthalpies by 0.05 eV per atom and volumes by 1.5% on average. Its competing phases and elements may have used any of our builds. Put on one zero, their energies agreed within 0.13 meV per atom in nine of ten, but about one magnetic run in fifty ended in another state."}, "notes": ["A learned potential took the relaxation's first steps, and DFT finished it. No distortion of lower symmetry was looked for, except any that an order of spins or orbitals brings, so the crystal may be unstable against one.", "The values with spin–orbit coupling rest on a further run, with no atom moved. All the others leave it out. In our tests on six compounds, our DFT code and VASP differed by 0.01 eV per atom on average in the coupling's effect on the formation energy.", "The hull is built from a list of measured and predicted phases of these elements, in the same method. Most of those were relaxed by a learned potential and then loosely by DFT, which in a few left the potential's cell as it was.", "In our tests the cohesive energies of 22 transition metals missed by 0.4 eV per atom on average, and a compound carries its elements' errors in proportion.", "The states at the Fermi level are averaged over about 0.1 eV.", "Our list of phases has no other structure of this formula, so none was compared."], "structure": {"cell": {"a": 5.836, "c": 5.528}, "sites": [["Ba", "1a", 0, 0, 0], ["Ca", "2e", 0, 0.5, 0.5], ["La", "1c", 0.5, 0.5, 0], ["Ir", "1d", 0.5, 0.5, 0.5]], "relaxed_in": "r²SCAN", "before_relaxation": {"source": "a calculated one from the Alexandria database", "space_group": "P4/mmm", "cell": {"a": 5.844, "c": 5.555}, "sites": [["Ba", "1a", 0, 0, 0], ["Ca", "2e", 0, 0.5, 0.5], ["La", "1c", 0.5, 0.5, 0], ["Ir", "1d", 0.5, 0.5, 0.5]]}}, "values": {"formation_energy_eV_per_atom": -0.318, "energy_above_hull_meV_per_atom": 34, "cohesive_energy_eV_per_atom": 3.77, "band_gap_eV": 0.0, "states_at_fermi_level_per_eV_per_atom": 0.81, "unenhanced_sommerfeld_coefficient_mJ_per_K2_per_mol_of_atoms": 1.9, "density_g_per_cm3": 4.84, "volume_Å3_per_atom": 37.65, "magnetic_order": "none", "formation_energy_with_spin_orbit_eV_per_atom": -0.299, "band_gap_with_spin_orbit_eV": 0.0, "states_at_fermi_level_with_spin_orbit_per_eV_per_atom": 0.81, "dimensions_of_bonding": 3, "is_polar": false, "nearest_neighbours_Å": {"La–Ir": 2.76, "Ca–Ir": 2.92, "Ba–Ca": 4.02}, "neighbours": {"Ba": "8 Ca at 4.02 Å and 4 La at 4.13 Å [cuboctahedron]", "Ca": "2 Ir at 2.92 Å (180° apart), 4 Ba at 4.02 Å and 4 La at 4.02 Å", "La": "2 Ir at 2.76 Å (180° apart), 8 Ca at 4.02 Å and 4 Ba at 4.13 Å", "Ir": "2 La at 2.76 Å and 4 Ca at 2.92 Å"}, "lowest_mixture_of_other_formulas": [{"formula": "Ca2LaIr", "space_group": "Cmcm", "share_of_atoms": 0.8, "formation_energy_eV_per_atom": -0.44, "structure_is_from": "OQMD"}, {"formula": "Ba", "share_of_atoms": 0.2}], "energy_above_that_mixture_meV_per_atom": 34}, "notes_on_the_results": {"notes": ["The formation energy is relative to bcc Ba, fcc Ca, double hcp La and fcc Ir.", "No lower state came from starting with parallel or opposed spins."]}, "run_times": {"relaxation_and_ground_state": ["The learned potential PET-MAD, first guess at the structure, which DFT may not use (5 atoms): 14 s on 4 vCPUs (AMD EPYC).", "Our DFT code, r²SCAN single point, 11 runs: from 7 s (5 atoms, 250 k-points, light settings) to 21 s (10 atoms, 90 k-points, spin-polarised, light settings) on 4 vCPUs (AMD EPYC), summing to 2.3 min.", "Our DFT code, r²SCAN single point (10 atoms, 128 k-points, spin-polarised, light settings): 17 s on 16 vCPUs (AMD EPYC).", "Our DFT code, r²SCAN relaxation, 2 runs (5 atoms): 16 s (200 k-points, 6 steps) and 21 s (432 k-points, 4 steps) on 4 vCPUs (AMD EPYC).", "Our DFT code, r²SCAN single point with band energies (5 atoms, 250 k-points, bands at 115 k-points): 14 s on 4 vCPUs (AMD EPYC).", "Our DFT code, r²SCAN single point with density of states (5 atoms, 108 k-points, 864-point k-mesh for the density of states): 11 s on 4 vCPUs (AMD EPYC).", "Our DFT code, r²SCAN+SOC single point with density of states (5 atoms, 108 k-points, 864-point k-mesh for the density of states): 14 s on 16 vCPUs (AMD EPYC).", "Together these used 22 vCPU-minutes."]}}